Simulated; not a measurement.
{"formula": "Al2GeTe", "space_group": "I-42d", "property": "Seebeck coefficient against doping and temperature", "of": {"carriers": "holes"}, "method": {"name": "Boltzmann equation at a constant relaxation time, on r²SCAN's bands with spin–orbit coupling and without rVV10", "program": "The DFT code and BoltzTraP2 26.3.1", "known_error": "In our only tests with gaps over 1 eV in r²SCAN, on three oxides and TiCoSb, whose gaps reach 2.2 eV, it fell short of all 14 measured coefficients, typically by a third."}, "notes": ["Each mass is that of one parabolic band with as many holes and the same conductivity or Seebeck coefficient.", "The values without an axis are for grains of all orientations side by side.", "While one sign of carrier conducts, the coefficient depends on how the relaxation time changes with energy, and not on its length. The second set of values has scattering in proportion to the density of states, which in doped crystals missed measurements by more, nearly always falling short, and sometimes had the wrong sign.", "Doping only moves the Fermi level in the static crystal's bands, which is crude at 10²¹ per cm³. Phonon drag and polarons are left out, and whether the crystal can be so doped or so heated isn't calculated.", "The remaining notes are on the crystal's structure and ground state.", "The gap in r²SCAN+rVV10 is typically 20 to 30% too narrow, by our tests.", "With spin–orbit coupling a gap in r²SCAN+rVV10 is usually too narrow, so it needn't be nearer the real one than the gap without."], "structure": {"cell": {"a": 5.963, "c": 11.924}, "sites": [["Al", "8d", 0.207, 0.25, 0.125], ["Ge", "4a", 0, 0, 0], ["Te", "4b", 0, 0, 0.5]], "relaxed_in": "r²SCAN+rVV10", "starting_structure": "a calculated one from the Alexandria database"}, "values": {"net_doping_per_cm3": [1e+18, 1e+19, 1e+20, 1e+21], "seebeck_coefficient_microvolt_per_K": {"300 K": [424, 250, 127, 48], "600 K": [586, 392, 218, 89], "900 K": [660, 468, 280, 122]}, "seebeck_coefficient_with_scattering_by_density_of_states_microvolt_per_K": {"300 K": [294, 124, 54, 23], "600 K": [445, 256, 113, 42], "900 K": [533, 342, 170, 61]}, "seebeck_coefficient_by_axis_microvolt_per_K": {"a": {"300 K": [418, 245, 127, 47], "600 K": [584, 390, 218, 87], "900 K": [658, 466, 278, 119]}, "c": {"300 K": [442, 262, 127, 49], "600 K": [591, 396, 219, 93], "900 K": [666, 473, 284, 130]}}, "conductivity_over_relaxation_time_1e18_per_ohm_m_s": {"300 K": [0.059, 0.56, 5.0, 44], "600 K": [0.05, 0.5, 4.8, 43], "900 K": [0.047, 0.46, 4.5, 41]}, "conductivity_over_relaxation_time_by_axis_1e18_per_ohm_m_s": {"a": {"300 K": [0.066, 0.61, 5.3, 47], "600 K": [0.054, 0.54, 5.1, 46], "900 K": [0.05, 0.5, 4.9, 43]}, "c": {"300 K": [0.046, 0.45, 4.3, 38], "600 K": [0.042, 0.42, 4.1, 37], "900 K": [0.04, 0.4, 3.9, 36]}}, "undoped_seebeck_coefficient_microvolt_per_K": {"600 K": -165, "900 K": -112}, "undoped_seebeck_coefficient_with_scattering_by_density_of_states_microvolt_per_K": {"600 K": 71, "900 K": -82}, "undoped_seebeck_coefficient_by_axis_microvolt_per_K": {"a": {"600 K": -208, "900 K": -151}, "c": {"600 K": -36, "900 K": 4}}, "undoped_conductivity_over_relaxation_time_1e18_per_ohm_m_s": {"600 K": 4.9e-05, "900 K": 0.0051}, "undoped_conductivity_over_relaxation_time_by_axis_1e18_per_ohm_m_s": {"a": {"600 K": 5.5e-05, "900 K": 0.0057}, "c": {"600 K": 3.7e-05, "900 K": 0.0038}}, "undoped_carriers_of_each_sign_per_cm3": {"600 K": 420000000000000.0, "900 K": 4.7e+16}, "fermi_level_below_the_valence_band_top_eV": {"300 K": [-0.05, 0.02, 0.11, 0.32], "600 K": [-0.18, -0.06, 0.08, 0.31], "900 K": [-0.35, -0.17, 0.02, 0.29]}, "conductivity_mass_in_electron_masses": {"300 K": [0.47, 0.51, 0.56, 0.64], "600 K": [0.56, 0.56, 0.59, 0.66], "900 K": [0.61, 0.61, 0.62, 0.69]}, "seebeck_mass_in_electron_masses": {"300 K": [0.58, 0.68, 1.1, 1.6], "600 K": [1.0, 1.1, 1.2, 1.6], "900 K": [1.3, 1.3, 1.3, 1.5]}, "highest_power_factor_over_relaxation_time_1e10_W_per_m_K2_s": {"300 K": 10, "600 K": 35, "900 K": 61}, "doping_at_that_power_factor_per_cm3": {"300 K": 7e+20, "600 K": 7e+20, "900 K": 8e+20}, "seebeck_coefficient_at_that_power_factor_microvolt_per_K": {"300 K": 59, "600 K": 103, "900 K": 134}, "with_a_coefficient_of_at_least_100_microvolt_per_K": {"highest_power_factor_over_relaxation_time_1e10_W_per_m_K2_s": {"300 K": 9.2}, "doping_at_that_power_factor_per_cm3": {"300 K": 2e+20}, "seebeck_coefficient_at_that_power_factor_microvolt_per_K": {"300 K": 101}}, "gap_of_these_bands_eV": 1.2}, "ground_state": {"method": "r²SCAN+rVV10", "program": "dft", "energy_above_hull_meV_per_atom": 0, "magnetic_order": "none"}, "notes_on_the_results": {"notes": ["The bands have a gap of 1.20 eV, against a gap of 1.35 eV without spin–orbit coupling.", "Within 0.3 eV of their top, the valence bands have maxima at Γ (one valley) and at Γ (one valley, 0.09 eV lower).", "The sums count the calculated bands' states within 1.2 eV of the band edges, with BoltzTraP2's limit on the Fermi function's argument (fd._FD_XMAX) set to 60. For the second set, our script finds the mean squared velocity at each energy in bins of 0.005 meV, on up to eight randomly shifted k-meshes.", "BoltzTraP2 interpolated the bands from 212 k-points that symmetry leaves distinct, and misses further points near the edges by about 1 meV. As a check, the sums were repeated with those further points in the interpolation, with other random shifts. That changes the given tables of Seebeck coefficients and conductivities by 9% or less, with a coefficient's size taken as at least 86 μV/K and at most 500.", "The undoped values hang on the gap, and the coefficient above all on the assumption that electrons and holes have the same relaxation time. At 600 K the two sets disagree even in its sign, so the bands alone don't settle it. At 600 and 900 K they hold only for a perfect crystal, since a real one's defects can outnumber so few carriers. At 300 K so few carriers cross the gap that they aren't given.", "The highest power factor is sought among the dopings of 10¹⁷ to 10²¹ per cm³ that give the coefficient the carriers' own sign, and leave the Fermi level within 0.5 eV of the gap. At 300 K its coefficient is under 100 μV/K in size, so the carriers' own conduction of heat would leave a poor thermoelectric."]}, "run_times": {"this_property": ["r²SCAN single point, 2 runs (8 atoms): 4 s (75 k-points) and 7 s (200 k-points) on 4 vCPUs (Intel Xeon 6975P-C).", "r²SCAN single point with band energies, 2 runs (8 atoms, 75 k-points): 8 s (bands at 23 k-points) and 28 s (bands at 49 k-points) on 4 vCPUs (Intel Xeon).", "r²SCAN+SOC single point with band energies, 3 runs (8 atoms, 75 k-points): from 23 s (bands at 3 k-points) to 90 s (bands at 120 k-points) on 4 vCPUs, summing to 2.4 min.", "r²SCAN+SOC single point with band energies (8 atoms, 75 k-points, bands at 94 k-points): 4 s on one H100 GPU.", "BoltzTraP2, band interpolation and Boltzmann transport, 2 runs (8 atoms, 20 bands): 46 s (244 irreducible k-points) and 52 s (212 irreducible k-points) on 4 vCPUs (AMD EPYC).", "BoltzTraP2, band interpolation and search for valleys (8 atoms, 20 bands, 212 irreducible k-points): 9 s on 4 vCPUs (Intel Xeon).", "Together these used 20 vCPU-minutes and 4 s of an H100."]}}